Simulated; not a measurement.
{"material": "Mo", "space_group": "Im-3m (229)", "method": "Plane-wave PAW DFT in our DFT code, on a perfect, fully ordered crystal, which may really be disordered, or stable only at another pressure or temperature. The main method, r²SCAN, relaxed it at 0 K within its space group, and searched its primitive cell for a lower electronic or magnetic state. Its Fermi surface is in r²SCAN, PBEsol, LAK (the meta-GGA of Lebeda, Aschebrock and Kümmel), HSE06 and r²SCAN with spin–orbit coupling, all from that structure and any moments, with no further search. Spin–orbit coupling is left out unless it's named. The interpolated bands were cut into sheets at a row of energies, for a thermal mean at 295 K, and Chambers's formula was summed over the electrons' semiclassical orbits on them, without magnetic breakdown. Except in any section on phonons, the scattering isn't calculated. Every state is assumed to have either the same mean free path λ or the same relaxation time, whose size then cancels from the weak-field Hall coefficient.", "definitions": "The Hall tensor R is that of E = (R B) × J, and is negative for electrons. Its mean is a third of its trace. The Hall density is 1/|eR|, from that mean, and counts the carriers only for a single round pocket. ρλ is the resistivity times an equal path, and its mean is that of the mean conductivity. The Hall mobility is the size of the mean R over the mean resistivity, so in an anisotropic metal it mixes directions. It's left out where the anisotropy is extreme, or puts it above the mobility for every choice of axes. The ballistic conductance is per area of the named plane. x lies along a, y in the plane of a and b, and z at right angles to both.", "tests": "Our tests, as shares of a Hall tensor's largest component (or of 0.5e-10 m³/C, if that is more), for assumed scattering: in the main method, finer meshes and sheets moved about 4,000 metals' tensors at 0 K by a median 0.3%, about one in 100 by over 10%, and the worst by 56%. Our own sum over the triangles stands in for the orbits where the usual sheets failed, where ρλ differs over tenfold between directions, or where the tensors at 0 and 295 K lie very far apart. In PBEsol, VASP with BoltzTraP2 repeated 131 cells of up to 8 atoms within a median 2.5% for equal paths and 5% for equal times, though a tenth were over about 20% off, and the worst 73%. The finer settings moved the mean transverse magnetoresistance at 100 T nm by a median 0.3% of itself and up to 20%, where it's over 0.001%. HSE06's k-mesh is twice as coarse as the others', and neither it nor the phonons' meshes were tested.", "lab_check": "Our Hall coefficients missed their lab check, which was fixed beforehand for equal paths. In 16 nonmagnetic elements at room temperature, the main method's differed from the measured ones by a median 59%, and had the wrong sign in 5 of the 14 that aren't near zero. For equal times they differed by 41%, with one of those signs wrong and another value near zero, and with the phonons' own scattering by 24% (in 15), with none wrong. Most of the measurements were taken at second hand, and one doubtful one was left out.", "series": ["Wiring metals, liners' compounds and the leading candidates: Hall coefficients", "Elemental metals: Hall coefficients"], "doubts": ["Some of these results are doubtful; see the notes after them."], "with_the_phonons'_scattering": {"method": "The linearised Boltzmann equation was solved at 295 K, at each functional's own 0 K lattice and without spin–orbit coupling, with harmonic phonons and their couplings from density-functional perturbation theory. It leaves out thermal expansion, anharmonicity, defects and all other scattering. The mean free path is ρλ over the resistivity, averaged over three axes.", "by_method": {"r²SCAN": {"Hall_coefficient_1e-10_m3_C": 1.85, "resistivity_uohm_cm": 5.3, "mean_free_path_nm": 11.8, "Hall_mobility_cm2_V_s": 35.0, "cell_lengths_A": [3.151, 3.151, 3.151]}, "PBEsol": {"Hall_coefficient_1e-10_m3_C": 1.68, "resistivity_uohm_cm": 5.19, "mean_free_path_nm": 11.3, "Hall_mobility_cm2_V_s": 32.0, "cell_lengths_A": [3.13, 3.13, 3.13]}, "RPBE": {"Hall_coefficient_1e-10_m3_C": 1.93, "resistivity_uohm_cm": 5.81, "mean_free_path_nm": 10.7, "Hall_mobility_cm2_V_s": 33.0, "cell_lengths_A": [3.175, 3.175, 3.175]}}, "the_resistivity's_lab_check": "This method passed its lab check on elemental metals. At room temperature the main method differed from the measured phonon-limited resistivities of 7 nonmagnetic cubic metals by 8% on average (6 too low), and gave no value for one hexagonal one. In the one magnet, whose scattering by spins it leaves out, it was 55% too low. It differed from less certain values for Ru by 13% on average (all too low)."}, "Hall_coefficient_at_295_K_for_assumed_scattering_1e-10_m3_C": {"r²SCAN": {"equal_mean_free_paths": -0.039, "equal_relaxation_times": 0.875}, "PBEsol": {"equal_mean_free_paths": -0.036, "equal_relaxation_times": 0.902}, "LAK": {"equal_mean_free_paths": -0.045, "equal_relaxation_times": 0.836}, "HSE06": {"equal_mean_free_paths": -0.046, "equal_relaxation_times": 0.754}, "r²SCAN with spin–orbit coupling": {"equal_mean_free_paths": -0.004, "equal_relaxation_times": 0.976}}, "its_mean_for_equal_paths": {"sign": "It's within 0.05e-10 m³/C of zero in at least one method, so its sign is unsure.", "range_across_methods_1e-10_m3_C": 0.042}, "by_band_in_r²SCAN_for_equal_paths": {"about": "The bands near the Fermi level, upwards in energy, but for those with next to no part. Two that a screw axis sticks together on a face of the zone count as one.", "bands": [{"percent_of_the_conductivity": 49.4, "part_of_the_mean_Hall_coefficient_1e-10_m3_C": 1.24}, {"percent_of_the_conductivity": 44.0, "part_of_the_mean_Hall_coefficient_1e-10_m3_C": -0.837}, {"percent_of_the_conductivity": 6.5, "part_of_the_mean_Hall_coefficient_1e-10_m3_C": -0.438}]}, "magnetoresistance": {"about": "The rise of the resistivity in a field, in % and to no finer than 0.001, for equal paths. It depends only on the field times the path. A mean is over fields and currents along x, y and z. These values have no lab check.", "transverse_mean": {"r²SCAN": {"100 T nm": 0.68, "1000 T nm": 26.0}, "PBEsol": {"100 T nm": 0.67, "1000 T nm": 26.0}, "LAK": {"100 T nm": 0.69, "1000 T nm": 26.0}, "HSE06": {"100 T nm": 0.71, "1000 T nm": 27.0}, "r²SCAN with spin–orbit coupling": {"100 T nm": 0.49, "1000 T nm": 25.0}}, "longitudinal_mean": {"r²SCAN": {"100 T nm": 0.056, "1000 T nm": 1.3}, "PBEsol": {"100 T nm": 0.06, "1000 T nm": 1.5}, "LAK": {"100 T nm": 0.052, "1000 T nm": 1.2}, "HSE06": {"100 T nm": 0.047, "1000 T nm": 1.1}, "r²SCAN with spin–orbit coupling": {"100 T nm": 0.045, "1000 T nm": 1.3}}}, "Fermi_surface": {"r²SCAN": {"rho_lambda_1e-16_ohm_m2": 6.23, "mean_speed_1e5_m_s": 9.56, "ballistic_conductance_1e15_S_m2": {"(001)": 1.24, "(110)": 1.16, "(111)": 1.21}}, "PBEsol": {"rho_lambda_1e-16_ohm_m2": 6.03, "mean_speed_1e5_m_s": 9.15, "ballistic_conductance_1e15_S_m2": {"(001)": 1.27, "(110)": 1.2, "(111)": 1.25}}, "LAK": {"rho_lambda_1e-16_ohm_m2": 6.47, "mean_speed_1e5_m_s": 9.59, "ballistic_conductance_1e15_S_m2": {"(001)": 1.19, "(110)": 1.11, "(111)": 1.16}}, "HSE06": {"rho_lambda_1e-16_ohm_m2": 6.77, "mean_speed_1e5_m_s": 10.7, "ballistic_conductance_1e15_S_m2": {"(001)": 1.15, "(110)": 1.06, "(111)": 1.11}}, "r²SCAN with spin–orbit coupling": {"rho_lambda_1e-16_ohm_m2": 6.32, "mean_speed_1e5_m_s": 9.48, "ballistic_conductance_1e15_S_m2": {"(001)": 1.21, "(110)": 1.14, "(111)": 1.19}}}, "at_0_K": {"Hall_coefficient_1e-10_m3_C": {"r²SCAN": {"equal_mean_free_paths": -0.038, "equal_relaxation_times": 0.875}}, "largest_change_of_a_component_with_finer_meshes_and_sheets_in_r²SCAN": {"equal_mean_free_paths": {"1e-10_m3_C": 0.001, "percent_of_the_largest_component": 2.0}, "equal_relaxation_times": {"1e-10_m3_C": 0.0, "percent_of_the_largest_component": 0.0}}}, "second_code": {"method": "VASP 6.6.1's PBEsol bands on the same structure, interpolated by BoltzTraP2 and summed at 295 K by our own code. That interpolation converges slowly where bands cross, so its values on a coarser mesh are given too.", "Hall_coefficient_1e-10_m3_C_from_8990_distinct_k_points": {"equal_mean_free_paths": -0.02, "equal_relaxation_times": 0.93}, "Hall_coefficient_1e-10_m3_C_from_4048_distinct_k_points": {"equal_mean_free_paths": -0.01, "equal_relaxation_times": 0.961}, "largest_difference_from_dft's_PBEsol_as_percent_of_its_largest_component": {"equal_mean_free_paths": 45.0, "equal_relaxation_times": 3.1}}, "copper_calculated_likewise": {"Hall_coefficient_at_295_K_1e-10_m3_C": {"with_the_phonons'_scattering": {"r²SCAN": -0.399, "PBEsol": -0.389, "RPBE": -0.477}, "equal_mean_free_paths": {"r²SCAN": -0.357, "PBEsol": -0.358, "LAK": -0.35, "HSE06": -0.375}, "equal_relaxation_times": {"r²SCAN": -0.452, "PBEsol": -0.453, "LAK": -0.444, "HSE06": -0.472}}, "transverse_magnetoresistance_at_100_T_nm_percent": {"r²SCAN": 0.027, "PBEsol": 0.027, "LAK": 0.027, "HSE06": 0.028}}, "structure_in_r²SCAN": {"conventional_cell": {"lengths_A": [3.1508, 3.1508, 3.1508], "angles_deg": [90.0, 90.0, 90.0]}, "primitive_vectors_A": [[-1.5754, 1.5754, 1.5754], [1.5754, -1.5754, 1.5754], [1.5754, 1.5754, -1.5754]], "fractional_sites": [["Mo", 0.0, 0.0, 0.0]]}, "notes_on_the_results": {"doubts": ["The mean Hall coefficient's sign depends on the scattering: r²SCAN's for equal paths is the opposite of that for equal times and the phonons' own scattering in r²SCAN, PBEsol and RPBE, and so may be wrong.", "In r²SCAN its bands' parts of the mean Hall coefficient for equal paths nearly cancel, so unequal scattering could change even its sign."]}, "run_times": ["r²SCAN relaxation of the crystal, with a search for lower electronic states, in our DFT code (1 atoms): 18 s on 16 vCPUs (AMD EPYC).", "r²SCAN Fermi sheets at 295 K, with their orbits in a magnetic field, in our DFT code (1 atoms): 172 s on 16 vCPUs (AMD EPYC).", "r²SCAN Fermi sheets at 0 K, with their orbits in a magnetic field, in our DFT code, 2 runs (1 atoms): 17 to 83 s each on 16 vCPUs (Intel Xeon).", "PBEsol Fermi sheets at 295 K, with their orbits in a magnetic field, in our DFT code (1 atoms): 177 s on 16 vCPUs (Intel Xeon).", "LAK Fermi sheets at 295 K, with their orbits in a magnetic field, in our DFT code (1 atoms): 151 s on 16 vCPUs (Intel Xeon).", "HSE06 Fermi sheets at 295 K, with their orbits in a magnetic field, in our DFT code (1 atoms): 208 s on 16 vCPUs (Intel Xeon).", "r²SCAN with spin–orbit coupling Fermi sheets at 295 K, with their orbits in a magnetic field, in our DFT code (1 atoms): 86 s on 16 vCPUs (AMD EPYC).", "r²SCAN phonons and their Hall coefficient, in our DFT code (1 atoms): 505 s on 32 vCPUs (Intel Xeon).", "PBEsol relaxation of the crystal, with a search for lower electronic states, in our DFT code (1 atoms): 16 s on 16 vCPUs (AMD EPYC).", "PBEsol phonons and their Hall coefficient, in our DFT code (1 atoms): 121 s on 32 vCPUs (Intel Xeon).", "RPBE relaxation of the crystal, with a search for lower electronic states, in our DFT code (1 atoms): 13 s on 16 vCPUs (AMD EPYC).", "RPBE phonons and their Hall coefficient, in our DFT code (1 atoms): 82 s on 32 vCPUs (AMD EPYC)."]}